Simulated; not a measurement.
{"layers_of": "Me-amd", "formula": "C4H9N2", "series": "Only the coverage changes.", "abbreviations": {"Me-amd": "N,N'-dimethylacetamidinate, C4H9N2"}, "face": "RuAl(110)", "about": "Part of a network of reactions for the thermal atomic layer deposition of RuAl on itself. The slab was cut from the crystal at rev-vdW-DF2's lattice (a = 2.993 Å), and is 6.3 Å thick, with its lowest 50% of atoms held and Al and Ru outermost. In rev-vdW-DF2 its surface energy is 42% above that of the lowest face that was tried, (100), at chemical potentials midway between those of the film's equilibria with its two neighbouring solids. In rev-vdW-DF2's tests of this slab with Cl, CO and an adatom, a finer k-mesh than the energies' moved an energy of adsorption by up to 0.007 eV (0.4%), a wider cell (where the site was the same) by 0.01 eV (0.6%), and more held layers by 0.05 eV (2.7%), where the percentages are of those energies' mean size. The clean slab has no moment in rev-vdW-DF2, but r²SCAN+rVV10 has a magnetic state that is 1 meV an atom lower, which isn't used.", "method": "Plane-wave PAW DFT in our DFT code. rev-vdW-DF2 made the structures and vibrations, from starts that learned potentials proposed, and r²SCAN+rVV10, optB88-vdW and RPBE are single points on those structures. optB88-vdW is close kin to rev-vdW-DF2, so their agreement shows little. RPBE has no dispersion, so it binds large fragments too weakly, to the slab and to each other. A star marks what is adsorbed. Energies are electronic, with no zero-point energy unless they say so. PET-MAD ran with D3 dispersion. The slab is Al56Ru56, with its lowest 56 atoms held, in a cell of 1.77 nm² by 25 Å, with a dipole correction. Its k-mesh is 2×2 shifted for structures and 3×3 shifted for energies, which are extrapolated from a Gaussian smearing of 0.2 eV. Each energy had a search for lower electronic states. rev-vdW-DF2's also tested for a magnet, and the other methods have spin only where it found one. Each layer is the lowest that was found with every copy whole and touching the slab, and with no atom of the slab over about 1.8 Å from its site. It has to repeat with the cell, so an order that doesn't fit is missed. Copies may not come within bonding distance, of about 1.25 single bonds, except by metal, Si or B atoms, or as bare P. Nothing here tests a layer against breaking up, or against a compound of the film. The cell holds only a few copies, and some counts can't pack evenly in it. So where the binding jumps, and by how much, depends on the cell as well as on the ligand. ", "known_errors": ["Against 9 binding energies of H, O and small molecules on Ru, Rh and Ir, derived from measurements, the mean absolute error was 0.33 eV (29% of the mean size) in rev-vdW-DF2, 0.49 (43%) in r²SCAN+rVV10, 0.33 (29%) in optB88-vdW and 0.29 (25%) in RPBE. In rev-vdW-DF2, all of them were too strong. RPBE's error is mostly that of NH₃ and two alkanes, which it binds too weakly or not at all. In rev-vdW-DF2, 7 differences between them of over 0.2 eV (0.61 on average) were 25% off, and 100% had the right sign. So rev-vdW-DF2 missed our pass mark (0.2 eV and 25%, with differences under 50% off and 85% right in sign). Trends between faces are barely tested. No measured case had a halogen, a precursor or a large ligand, or was on Mo or a compound.", "Against the 7 densest layers seen in vacuum on Ru and Rh, the mean absolute error was 0.10 of a layer (17% of the mean size) in rev-vdW-DF2, 0.14 (23%) in r²SCAN+rVV10, 0.10 (17%) in optB88-vdW and 0.08 (14%) in RPBE. Ours end where one more molecule binds by under 30 kT, partly at assumed temperatures, and Cl's and Br's were 56% and 31% too dense in rev-vdW-DF2, though slow sticking may limit the measured ones. Against 2 measured falls of binding with coverage on Ru, the mean absolute error was 0.18 eV (41% of the mean size) in rev-vdW-DF2, 0.15 (34%) in r²SCAN+rVV10, 0.18 (40%) in optB88-vdW and 0.07 (16%) in RPBE. So rev-vdW-DF2 met our pass mark (20% in the layers, and 0.2 eV and 50% in the falls). No measured case was of a large ligand, or on Mo or a compound.", "For 42 random fragments and faces, a search twice as long from another seed differed by 0.010 eV a copy on average over 216 counts (4% of their mean change with coverage), and 0.24 at worst, where no atom of the slab had moved by over 0.8 Å. Where one had, it was 0.037 eV a copy on average over 69 counts (11% of their mean change with coverage), and 0.23 at worst.", "In 54 random cases with no spin in the narrower cells, VASP's r²SCAN+rVV10 gave the changes in a copy's mean energy with coverage within 0.011 eV of this program's on average (2.4% of their mean size), and 0.05 eV at worst."], "search": "At each count the learned potential PET-MAD began 64 to 96 relaxations, of ordered and random arrangements and of changes to the lowest. Another learned potential also ranked the lowest, with short anneals. DFT relaxed up to 5 of each count, and a lower one may exist.", "reaction": "4 CH4(g) + 2 NH3(g) → Me-amd* + 6.5 H2(g)", "how_to_read": "A further copy's energy is the mean for those added since the row before. Structures have z from the clean slab's highest atom, and leave out H. Distances between copies leave out H.", "clean_face_in_rev-vdW-DF2": {"sides_Å": [[14.66, 0.0], [-4.89, 12.1]], "repeats_of_its_smallest_cell": 14, "work_function_eV": 4.91, "highest_atoms_Å": "Al 8.55 8.64 -2.13; Al 11.00 5.18 -2.13; Al 13.44 1.73 -2.13; Al 6.11 6.91 -2.13; Al 8.55 3.46 -2.13; Al 11.00 0.00 -2.13; Al 1.22 8.64 -2.13; Al 3.66 5.18 -2.13; Al 6.11 1.73 -2.13; Al 3.66 10.37 -2.13; Al -1.22 6.91 -2.13; Al 1.22 3.46 -2.13; Al 3.67 0.00 -2.13; Al -3.67 10.37 -2.13; Ru 6.11 9.50 -2.13; Ru 8.55 6.05 -2.13; Ru 11.00 2.59 -2.13; Ru 3.67 7.78 -2.13; Ru 6.11 4.32 -2.13; Ru 8.55 0.86 -2.13; Ru -1.22 9.50 -2.13; Ru 1.22 6.05 -2.13; Ru 3.67 2.59 -2.13; Ru 1.22 11.23 -2.13; Ru 11.00 7.78 -2.13; Ru -1.22 4.32 -2.13; Ru 1.22 0.86 -2.13; Ru 8.55 11.23 -2.13; Al 7.33 10.37 0.00; Al 9.77 6.91 0.00; Al 12.22 3.46 0.00; Al 4.89 8.64 0.00; Al 7.33 5.19 0.00; Al 9.78 1.73 0.00; Al 0.00 10.37 0.00; Al 2.44 6.91 0.00; Al 4.89 3.46 0.00; Al 7.33 0.00 0.00; Al -2.45 8.64 0.00; Al 0.00 5.18 0.00; Al 2.44 1.73 0.00; Al 0.00 0.00 0.00; Ru 7.33 7.78 -0.03; Ru 9.77 4.32 -0.03; Ru 12.22 0.87 -0.04; Ru 4.88 6.05 -0.04; Ru 7.33 2.59 -0.03; Ru 4.89 11.23 -0.03; Ru 0.00 7.78 -0.04; Ru 2.45 4.32 -0.03; Ru 4.89 0.86 -0.04; Ru 2.44 9.51 -0.03; Ru -2.44 6.05 -0.03; Ru 0.00 2.59 -0.03; Ru -2.44 11.23 -0.04; Ru 9.77 9.50 -0.03"}, "layers": [{"copies": 1, "per_nm²": 0.6, "each_further_copy_eV": {"rev-vdW-DF2": 2.79, "r²SCAN+rVV10": 3.28, "optB88-vdW": 2.7, "RPBE": 4.8, "range": "2.10 eV, 62% of their mean size (0.58 eV without RPBE)", "signs": "agree"}, "in_rev-vdW-DF2": {"copies_by_their_bonds": {"N to 1 Ru (×2)": 1}, "bonds_to_the_slab_Å": {"N–Ru": "2.07"}, "mean_bader_charge_e": -0.36, "work_function_eV": 4.2, "largest_move_of_a_slab_atom_Å": 0.15, "structure_Å": "C 5.63 11.73 2.99; N 4.64 11.02 2.17; C 3.71 10.30 2.82; C 3.79 10.19 4.33; N 2.72 9.67 2.16; C 1.72 8.98 2.99"}}, {"copies": 2, "per_nm²": 1.1, "each_further_copy_eV": {"rev-vdW-DF2": 2.65, "r²SCAN+rVV10": 3.13, "optB88-vdW": 2.52, "RPBE": 4.84, "range": "2.32 eV, 71% of their mean size (0.61 eV without RPBE)", "signs": "agree"}, "mean_of_all_copies_eV": {"rev-vdW-DF2": 2.72, "r²SCAN+rVV10": 3.21, "optB88-vdW": 2.61, "RPBE": 4.82}, "in_rev-vdW-DF2": {"copies_by_their_bonds": {"N to 1 Ru (×2)": 2}, "bonds_to_the_slab_Å": {"N–Ru": "2.08"}, "to_the_nearest_other_copy_Å": "4.06", "mean_bader_charge_e": -0.41, "work_function_eV": 3.73, "largest_move_of_a_slab_atom_Å": 0.15, "structure_Å": "C 5.64 11.73 2.98; N 4.62 11.06 2.16; C 3.72 10.30 2.81; C 3.88 10.07 4.30; N 2.70 9.71 2.16; C 1.73 8.98 2.99; C 8.14 2.97 2.98; N 7.15 2.27 2.15; C 6.25 1.52 2.80; C 6.38 1.33 4.30; N 5.23 0.92 2.15; C 4.24 0.22 2.97"}}, {"copies": 3, "per_nm²": 1.7, "each_further_copy_eV": {"rev-vdW-DF2": 2.6, "r²SCAN+rVV10": 3.1, "optB88-vdW": 2.44, "RPBE": 4.82, "range": "2.38 eV, 73% of their mean size (0.66 eV without RPBE)", "signs": "agree"}, "mean_of_all_copies_eV": {"rev-vdW-DF2": 2.68, "r²SCAN+rVV10": 3.17, "optB88-vdW": 2.55, "RPBE": 4.82}, "in_rev-vdW-DF2": {"copies_by_their_bonds": {"N to 1 Ru (×2)": 3}, "bonds_to_the_slab_Å": {"N–Ru": "2.08"}, "to_the_nearest_other_copy_Å": "4.12 to 4.19", "mean_bader_charge_e": -0.44, "work_function_eV": 3.39, "largest_move_of_a_slab_atom_Å": 0.15, "structure_Å": "C 5.66 11.68 2.98; N 4.66 10.99 2.15; C 3.77 10.21 2.80; C 3.93 9.99 4.29; N 2.76 9.62 2.15; C 1.80 8.87 2.98; C 8.11 3.09 2.97; N 7.13 2.37 2.15; C 6.26 1.58 2.80; C 6.43 1.36 4.29; N 5.25 0.96 2.16; C 4.29 0.22 2.99; C 8.05 8.25 3.00; N 7.06 7.55 2.17; C 6.17 6.77 2.81; C 6.33 6.55 4.30; N 5.18 6.15 2.15; C 4.22 5.38 2.96"}}, {"copies": 4, "per_nm²": 2.3, "each_further_copy_eV": {"rev-vdW-DF2": 2.92, "r²SCAN+rVV10": 3.41, "optB88-vdW": 2.76, "RPBE": 5.01, "range": "2.25 eV, 64% of their mean size (0.65 eV without RPBE)", "signs": "agree"}, "mean_of_all_copies_eV": {"rev-vdW-DF2": 2.74, "r²SCAN+rVV10": 3.23, "optB88-vdW": 2.6, "RPBE": 4.87}, "in_rev-vdW-DF2": {"copies_by_their_bonds": {"N to 1 Ru (×2)": 4}, "bonds_to_the_slab_Å": {"N–Ru": "2.08 to 2.09"}, "to_the_nearest_other_copy_Å": "4.01 to 4.02", "mean_bader_charge_e": -0.46, "work_function_eV": 3.07, "largest_move_of_a_slab_atom_Å": 0.18, "structure_Å": "C 5.80 11.57 2.98; N 4.76 10.92 2.17; C 3.85 10.18 2.83; C 4.00 9.98 4.33; N 2.82 9.60 2.19; C 1.83 8.90 3.02; C 10.59 9.87 3.00; N 9.57 9.21 2.17; C 8.66 8.46 2.81; C 8.81 8.22 4.30; N 7.62 7.91 2.16; C 6.61 7.23 2.99; C 3.15 4.79 3.02; N 2.15 4.11 2.20; C 1.23 3.38 2.84; C 1.36 3.17 4.34; N 0.21 2.80 2.18; C -0.80 2.11 2.99; C 13.06 6.44 2.98; N 12.02 5.80 2.17; C 11.10 5.06 2.82; C 11.25 4.85 4.32; N 10.07 4.49 2.18; C 9.08 3.78 3.01"}}, {"copies": 5, "per_nm²": 2.8, "each_further_copy_eV": {"rev-vdW-DF2": 3.03, "r²SCAN+rVV10": 3.41, "optB88-vdW": 2.87, "RPBE": 6.14, "range": "3.27 eV, 85% of their mean size (0.54 eV without RPBE)", "signs": "agree"}, "mean_of_all_copies_eV": {"rev-vdW-DF2": 2.8, "r²SCAN+rVV10": 3.27, "optB88-vdW": 2.66, "RPBE": 5.12}, "in_rev-vdW-DF2": {"copies_by_their_bonds": {"N to 1 Ru (×2)": 4, "C to 1 Ru; N to 1 Al and 1 Ru (×2)": 1}, "bonds_to_the_slab_Å": {"C–Ru": "2.08", "N–Al": "1.95 to 2.07", "N–Ru": "2.07 to 2.24"}, "to_the_nearest_other_copy_Å": "3.12 to 3.69", "mean_bader_charge_e": -0.63, "work_function_eV": 2.93, "largest_move_of_a_slab_atom_Å": 0.23, "structure_Å": "C 6.01 11.34 2.93; N 4.91 10.78 2.14; C 3.99 10.06 2.80; C 4.18 9.75 4.27; N 2.89 9.59 2.18; C 1.87 8.97 3.03; C 10.38 9.96 3.06; N 9.45 9.22 2.20; C 8.55 8.44 2.82; C 8.67 8.22 4.32; N 7.55 7.85 2.15; C 6.55 7.13 2.94; C 3.09 4.89 3.02; N 2.11 4.18 2.20; C 1.11 3.56 2.85; C 1.02 3.69 4.36; N 0.19 2.83 2.19; C -0.80 2.11 3.01; C 13.16 6.60 2.91; N 12.10 5.93 2.14; C 11.16 5.27 2.82; C 11.27 5.15 4.33; N 10.12 4.69 2.19; C 9.11 4.09 3.06; C 7.83 1.00 2.84; N 7.01 0.95 1.62; C 5.61 0.87 1.91; C 5.10 1.79 3.01; N 4.98 -0.38 1.76; C 3.90 -0.71 2.71"}}, {"copies": 6, "per_nm²": 3.4, "each_further_copy_eV": {"rev-vdW-DF2": 3.62, "r²SCAN+rVV10": 4.03, "optB88-vdW": 3.33, "RPBE": 6.76, "range": "3.43 eV, 77% of their mean size (0.70 eV without RPBE)", "signs": "agree"}, "mean_of_all_copies_eV": {"rev-vdW-DF2": 2.94, "r²SCAN+rVV10": 3.39, "optB88-vdW": 2.77, "RPBE": 5.4}, "in_rev-vdW-DF2": {"copies_by_their_bonds": {"N to 1 Al and 1 Ru; N to 1 Ru": 4, "N to 1 Ru (×2)": 2}, "bonds_to_the_slab_Å": {"N–Al": "2.06", "N–Ru": "2.09 to 2.40"}, "to_the_nearest_other_copy_Å": "3.32 to 3.33", "mean_bader_charge_e": -0.65, "work_function_eV": 2.54, "largest_move_of_a_slab_atom_Å": 0.23, "structure_Å": "C -3.56 7.68 2.63; N -3.31 8.94 1.91; C -2.98 10.01 2.70; C -3.15 9.95 4.20; N -2.48 11.10 2.13; C -2.20 12.25 2.98; C 3.77 7.69 2.63; N 4.02 8.94 1.91; C 4.35 10.01 2.70; C 4.18 9.95 4.20; N 4.85 11.10 2.13; C 5.14 12.25 2.98; C -0.95 2.50 3.05; N 0.19 2.92 2.23; C 1.24 3.44 2.88; C 1.29 3.42 4.39; N 2.28 3.98 2.22; C 3.40 4.41 3.05; C 8.45 11.31 2.63; N 8.20 10.06 1.91; C 7.87 8.99 2.70; C 8.06 9.04 4.20; N 7.37 7.90 2.13; C 7.09 6.74 2.97; C 6.38 2.50 3.05; N 7.52 2.92 2.23; C 8.57 3.44 2.88; C 8.62 3.42 4.39; N 9.61 3.98 2.22; C 10.73 4.41 3.05; C 1.12 11.32 2.63; N 0.87 10.07 1.91; C 0.54 8.99 2.70; C 0.73 9.05 4.20; N 0.04 7.90 2.13; C -0.24 6.74 2.97"}}, {"copies": 7, "per_nm²": 3.9, "each_further_copy_eV": {"rev-vdW-DF2": 6.52, "r²SCAN+rVV10": 7.14, "optB88-vdW": 6.31, "RPBE": 10.6, "range": "4.29 eV, 56% of their mean size (0.83 eV without RPBE)", "signs": "agree"}, "mean_of_all_copies_eV": {"rev-vdW-DF2": 3.45, "r²SCAN+rVV10": 3.93, "optB88-vdW": 3.27, "RPBE": 6.14}, "in_rev-vdW-DF2": {"copies_by_their_bonds": {"N to 1 Al; N to 1 Ru": 4, "N to 1 Ru (×2)": 3}, "bonds_to_the_slab_Å": {"N–Al": "1.98 to 2.00", "N–Ru": "2.10 to 2.14"}, "to_the_nearest_other_copy_Å": "2.91 to 3.01", "mean_bader_charge_e": -0.65, "work_function_eV": 2.68, "largest_move_of_a_slab_atom_Å": 0.41, "structure_Å": "C 0.66 8.61 2.79; N -0.43 7.95 2.09; C -1.50 7.53 2.75; C -1.68 7.76 4.24; N -2.46 6.86 2.10; C -3.73 6.75 2.80; C 0.77 5.59 3.29; N 0.10 4.71 2.35; C -0.47 3.61 2.85; C -0.78 3.59 4.33; N -0.75 2.60 2.02; C -1.52 1.47 2.47; C 1.66 1.32 3.28; N 2.33 2.20 2.35; C 2.90 3.30 2.85; C 3.22 3.31 4.33; N 3.18 4.31 2.03; C 3.94 5.45 2.48; C 4.44 12.49 3.02; N 5.28 11.60 2.23; C 6.33 11.10 2.89; C 6.42 11.25 4.39; N 7.30 10.49 2.21; C 8.41 9.92 2.95; C 1.27 12.28 2.82; N 0.01 12.16 2.10; C -0.95 11.48 2.75; C -0.77 11.23 4.24; N -2.02 11.05 2.08; C -3.11 10.40 2.78; C 3.81 9.08 2.95; N 4.92 8.52 2.21; C 5.89 7.90 2.88; C 5.80 7.76 4.39; N 6.93 7.40 2.23; C 7.78 6.51 3.02; C 10.90 3.78 2.98; N 9.67 3.77 2.19; C 8.55 3.42 2.84; C 8.52 3.34 4.36; N 7.43 3.13 2.16; C 6.20 3.17 2.96"}}], "denser_layers": "The search stopped once further copies bound over 3.5 eV more weakly than a lone one on PET-MAD. Beyond 6 in the cell further copies bind over 3.5 eV more weakly than a lone one in rev-vdW-DF2, so those rows are forced packings. A real layer may saturate well before that.", "whether_the_methods_agree_on_further_copies": {"margin_eV": 0.05, "on_each_member's_sign": {"agree": 7, "disagree": 0}, "on_each_pair's_order": {"agree": 17, "disagree": 0, "too_close_to_tell": 4}}, "run_times": ["a search for a fragment's layers with the learned potential PET-MAD (217 atoms): 4,346 s on 16 vCPUs (AMD EPYC).", "anneals by molecular dynamics, and relaxations with a learned potential, and not DFT, 7 runs (127 to 217 atoms): 101 to 131 s each on one shared H100.", "relaxations with a learned potential, and not DFT, 7 runs (127 to 217 atoms): 1 to 4 s each on one shared H100.", "rev-vdW-DF2 relaxation of a slab in our DFT code, 31 runs (112 to 217 atoms): 59 to 1,840 s each on 16 vCPUs (AMD EPYC, Intel Xeon).", "rev-vdW-DF2 single point on a slab in our DFT code, with a search for lower electronic states, 7 runs (112 to 187 atoms): 43 to 1,244 s each on 16 vCPUs (AMD EPYC, Intel Xeon).", "r²SCAN+rVV10 single point on a slab in our DFT code, with a search for lower electronic states, 6 runs (112 to 187 atoms): 177 to 430 s each on 16 vCPUs (AMD EPYC).", "optB88-vdW single point on a slab in our DFT code, with a search for lower electronic states, 6 runs (112 to 187 atoms): 68 to 302 s each on 16 vCPUs (AMD EPYC, Intel Xeon).", "RPBE single point on a slab in our DFT code, with a search for lower electronic states, 6 runs (112 to 187 atoms): 64 to 151 s each on 16 vCPUs (AMD EPYC, Intel Xeon).", "rev-vdW-DF2 single point on a slab in our DFT code, with a search for lower electronic states, 2 runs (202 to 217 atoms): 289 to 331 s each on 32 vCPUs (AMD EPYC).", "r²SCAN+rVV10 single point on a slab in our DFT code, with a search for lower electronic states, 2 runs (202 to 217 atoms): 153 to 188 s each on 32 vCPUs (AMD EPYC).", "optB88-vdW single point on a slab in our DFT code, with a search for lower electronic states, 2 runs (202 to 217 atoms): 54 to 93 s each on 32 vCPUs (AMD EPYC).", "RPBE single point on a slab in our DFT code, with a search for lower electronic states, 2 runs (202 to 217 atoms): 48 to 59 s each on 32 vCPUs (AMD EPYC)."]}